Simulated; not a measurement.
{"formula": "Rb2PdBr6", "space_group": "Fm-3m", "property": "Seebeck coefficient against doping and temperature", "of": {"carriers": "holes"}, "method": {"name": "Boltzmann equation at a constant relaxation time, on r²SCAN's bands with spin–orbit coupling and without rVV10", "program": "The DFT code and BoltzTraP2 26.3.1", "known_error": "In our tests on 18 doped crystals with gaps under 1 eV in r²SCAN, it missed 76 measured coefficients by 24 μV/K in the median, and nine in ten by under 100."}, "notes": ["BoltzTraP2 interpolated the bands from 61 k-points that symmetry leaves distinct, and misses further points near the edges by about 1 meV.", "The undoped values hang on the gap, and the coefficient above all on the assumption that electrons and holes have the same relaxation time. At 300 K they hold only for a perfect crystal, since a real one's defects can outnumber so few carriers. At 300 K the coefficient can be tens of μV/K off, since the sums count no state over 18 kT from the Fermi level.", "Each mass is that of one parabolic band with as many holes and the same conductivity or Seebeck coefficient. Those are of the holes alone, and count the undoped crystal's own among them.", "While one sign of carrier conducts, the coefficient depends on how the relaxation time changes with energy, and not on its length. The second set of values has scattering in proportion to the density of states, which in doped crystals missed measurements by more, nearly always falling short, and sometimes had the wrong sign.", "Doping only moves the Fermi level in the static crystal's bands, which is crude at 10²¹ per cm³. Phonon drag and polarons are left out, and whether the crystal can be so doped or so heated isn't calculated."], "caution": "Some of these results are doubtful; see the notes after them.", "values": {"net_doping_per_cm3": [1e+18, 1e+19, 1e+20, 1e+21], "seebeck_coefficient_microvolt_per_K": {"300 K": [634, 437, 251, 104], "600 K": [-18, 499, 343, 156], "900 K": [-168, -30, 345, 188]}, "seebeck_coefficient_with_scattering_by_density_of_states_microvolt_per_K": {"300 K": [543, 346, 165, 73], "600 K": [-409, 286, 274, 117], "900 K": [-315, -296, 165, 144]}, "conductivity_over_relaxation_time_1e18_per_ohm_m_s": {"300 K": [0.019, 0.19, 1.9, 18], "600 K": [0.061, 0.18, 1.7, 16], "900 K": [0.68, 0.6, 1.6, 14]}, "undoped_seebeck_coefficient_microvolt_per_K": {"300 K": -486, "600 K": -253, "900 K": -182}, "undoped_seebeck_coefficient_with_scattering_by_density_of_states_microvolt_per_K": {"300 K": -833, "600 K": -454, "900 K": -316}, "undoped_conductivity_over_relaxation_time_1e18_per_ohm_m_s": {"300 K": 0.00015, "600 K": 0.071, "900 K": 0.69}, "undoped_carriers_of_each_sign_per_cm3": {"300 K": 1900000000000000.0, "600 K": 1e+18, "900 K": 1.1e+19}, "fermi_level_below_the_valence_band_top_eV": {"300 K": [-0.12, -0.06, 0.01, 0.11], "600 K": [-0.28, -0.19, -0.06, 0.08], "900 K": [-0.33, -0.3, -0.16, 0.04]}, "conductivity_mass_in_electron_masses": {"300 K": [1.5, 1.5, 1.5, 1.6], "600 K": [1.6, 1.6, 1.6, 1.7], "900 K": [1.9, 1.9, 1.9, 2.0]}, "seebeck_mass_in_electron_masses": {"300 K": [3.0, 3.0, 3.2, 3.8], "600 K": [3.3, 3.3, 3.3, 3.2], "900 K": [3.0, 3.0, 3.0, 2.9]}, "highest_power_factor_over_relaxation_time_1e10_W_per_m_K2_s": {"300 K": 20, "600 K": 40, "900 K": 49}, "doping_at_that_power_factor_per_cm3": {"300 K": 7e+20, "600 K": 9e+20, "900 K": 1e+21}, "seebeck_coefficient_at_that_power_factor_microvolt_per_K": {"300 K": 123, "600 K": 165, "900 K": 188}, "gap_of_these_bands_eV": 0.52}, "structure": {"cell": {"a": 10.308}, "sites": [["Rb", "8c", 0.25, 0.25, 0.25], ["Pd", "4a", 0, 0, 0], ["Br", "24e", 0.241, 0, 0]], "relaxed_in": "r²SCAN+rVV10", "starting_structure": "a calculated one from the Materials Project"}, "ground_state": {"method": "r²SCAN+rVV10", "program": "dft", "energy_above_hull_meV_per_atom": 0, "magnetic_order": "none"}, "notes_on_the_results": {"notes": ["The undoped crystal's own electrons and holes change the coefficient by 10 μV/K or more up to 10¹⁹ per cm³ at 600 K and up to 10²⁰ at 900 K, and the second set's often at heavier doping and lower temperature too. Those values, of which some even have their sign reversed, hang on the gap, and on giving electrons and holes the same relaxation time. r²SCAN usually makes a gap too narrow. HSE06 gives these bands a gap of 1.22 eV.", "The bands have a gap of 0.52 eV, against a gap of 0.59 eV without spin–orbit coupling.", "Within 0.3 eV of their top, the valence bands have maxima at Γ (one valley, shared by 2 bands) and at Γ (one valley, shared by 3 bands, 0.28 eV lower).", "The highest power factor is sought among the dopings of 10¹⁷ to 10²¹ per cm³ that give the coefficient the carriers' own sign, and leave the Fermi level within 0.5 eV of the gap. At 900 K it is still rising at one of those limits.", "The remaining notes are on the crystal's structure and ground state.", "In our tests on compounds of Rh, Ir, Pd, Pt or Au with oxygen or a halogen, so narrow a gap in r²SCAN+rVV10 was typically 45 to 65% narrower than HSE06's, which may itself be too wide."]}, "run_times": {"this_property": ["r²SCAN single point, 2 runs (9 atoms): 6 s (4×4×4 k-mesh) and 6 s (5×5×5 k-mesh) on 4 vCPUs (AMD EPYC).", "r²SCAN single point with band energies, 2 runs (9 atoms, 5×5×5 k-mesh): 7 s (bands at 6 k-points) and 11 s (bands at 33 k-points) on 4 vCPUs (AMD EPYC).", "r²SCAN+SOC single point with band energies, 3 runs (9 atoms, 4×4×4 k-mesh): from 8 s (bands at 10 k-points) to 18 s (bands at 57 k-points) on 16 vCPUs (AMD EPYC), summing to 37 s.", "BoltzTraP2, band interpolation and Boltzmann transport (9 atoms, 11 bands, 61 irreducible k-points): 4 s on 4 vCPUs (AMD EPYC).", "BoltzTraP2, band interpolation and search for valleys (9 atoms, 11 bands, 61 irreducible k-points): 3 s on 4 vCPUs (AMD EPYC).", "Together these used 12 vCPU-minutes."]}}